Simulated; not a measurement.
{"material": "amorphous Ge₂₅S₇₅", "nominal_atomic_percent": {"Ge": 25.0, "S": 75.0}, "how_its_cells_were_made": "A learned potential (a NEP) cooled 6 melts of about 100 atoms (starting temperature 1200 K) at 0.7 K/ps, under 0.3 GPa, and another, PET-MAD, annealed them. VASP, in r²SCAN+rVV10 without spin, then relaxed each glass's atoms and volume at 0 K. The melts were cooled under a load, which was chosen to bring six trial glasses near their measured densities. So fast a quench leaves more disorder than a real glass has, and the composition may really crystallise or unmix.", "cell": "Number 4 of 6. One cell's values scatter about the glass's.", "atoms_in_the_cell": {"Ge": 25, "S": 75}, "structure": {"method": "A learned potential's quench, last relaxed in r²SCAN+rVV10 by our DFT code.", "cubic_cell_side_angstrom": 14.176, "positions_angstrom": {"Ge": [[2.09, 4.86, 5.3], [11.26, 6.86, 10.56], [7.24, 9.95, 13.31], [13.61, 5.85, 5.26], [3.62, 10.52, 3.91], [0.85, 11.95, 2.49], [0.74, 3.62, 12.42], [3.57, 1.98, 12.67], [8.72, 1.45, 7.08], [7.25, 13.53, 12.89], [2.62, 13.38, 7.59], [3.65, 2.02, 6.01], [7.89, 1.39, 9.92], [12.58, 9.7, 2.08], [8.36, 4.85, 6.2], [5.11, 4.36, 6.63], [8.57, 2.57, 12.92], [0.29, 8.21, 10.16], [11.67, 3.71, 11.83], [13.2, 10.81, 10.58], [9.98, 9.44, 11.07], [14.17, 13.58, 8.71], [6.63, 6.75, 0.36], [4.2, 8.21, 12.71], [1.64, 8.93, 1.22]], "S": [[4.11, 14.06, 6.1], [9.72, 2.18, 8.9], [8.74, 10.25, 6.16], [11.06, 11.39, 10.98], [3.74, 11.74, 8.65], [13.5, 2.92, 10.84], [12.47, 7.74, 5.51], [2.42, 7.49, 13.85], [6.67, 11.96, 4.0], [13.68, 10.71, 3.72], [2.77, 3.73, 11.53], [1.93, 2.67, 4.8], [2.51, 8.68, 3.28], [4.47, 5.15, 2.41], [10.98, 12.65, 1.4], [8.13, 8.41, 0.47], [14.15, 9.38, 12.01], [3.69, 3.22, 7.91], [6.84, 5.01, 7.81], [13.76, 8.02, 1.25], [12.15, 0.28, 8.64], [12.12, 11.24, 0.48], [7.76, 9.77, 11.16], [3.34, 4.15, 1.08], [5.05, 13.21, 12.52], [5.51, 2.82, 5.07], [13.7, 9.72, 8.7], [0.91, 5.71, 3.59], [10.29, 4.88, 10.54], [7.69, 1.05, 0.11], [6.68, 7.66, 5.24], [14.02, 13.91, 1.91], [5.51, 10.88, 2.71], [7.57, 4.87, 1.14], [5.7, 6.56, 12.51], [9.89, 13.81, 6.35], [13.31, 6.33, 9.9], [2.52, 12.47, 3.84], [10.87, 7.96, 12.47], [6.74, 0.96, 8.05], [11.24, 7.19, 3.88], [2.37, 7.38, 9.91], [3.97, 6.01, 5.65], [0.67, 12.54, 6.85], [4.03, 9.73, 5.99], [3.6, 8.86, 10.64], [8.0, 11.86, 0.01], [1.65, 11.04, 0.58], [1.75, 0.8, 8.87], [8.82, 2.85, 5.34], [10.69, 8.92, 2.99], [4.65, 0.6, 11.24], [7.79, 6.08, 4.4], [8.34, 13.62, 10.96], [4.68, 2.69, 0.3], [0.73, 5.41, 6.99], [11.54, 4.26, 7.01], [12.22, 13.67, 2.79], [0.79, 2.23, 14.18], [12.31, 4.74, 13.75], [12.15, 4.16, 5.05], [14.16, 5.53, 13.27], [11.73, 0.51, 6.61], [7.17, 3.03, 11.24], [10.22, 8.28, 9.19], [9.11, 4.43, 14.05], [5.1, 7.12, 1.91], [7.56, 8.5, 6.8], [0.16, 12.7, 10.76], [8.33, 10.68, 4.27], [10.58, 1.83, 12.32], [1.81, 0.71, 13.23], [10.18, 5.77, 7.12], [5.03, 10.08, 13.58], [5.0, 11.15, 7.14]]}}, "density": {"method": "The volume that VASP's r²SCAN+rVV10 gave after the learned potential's quench.", "known_error": "It was about 4% under the measured density in 32 chalcogenide glasses and films.", "g_per_cm3": 2.46}, "thermal_conductivity": {"method": "Calculated by the harmonic theory of Allen and Feldman, in r²SCAN+rVV10 without spin, by our plane-wave PAW DFT code. That relaxed the cell's atoms again at its volume, to 0.003 eV/Å, and found its force constants by perturbation theory, at 300 eV and Γ. They were interpolated to 4×4×4 wavevectors, with the long-ranged forces of the Born charges. A mode's diffusivity sums its couplings to the others by the heat flux, and we gave that sum's delta function a Gaussian's standard deviation of 0.63 meV, which is four spacings of the lower half of the modes. The modes have Bose–Einstein statistics, and the structure is frozen at every temperature. Anharmonicity, the long free paths of sound waves, any electrons' heat and a film's interfaces are left out.", "known_error": "It usually reads low, and it failed its check on changes. For about 35 chalcogenide glasses and films at room temperature, it gave a median of about 0.75 of the measured value, and 0.6 to 1.15 for eight in ten. Most bulk selenides read about 0.7, as did Ge₂Sb₂Te₅, the best-measured film, while one laboratory's films and two Te-rich glasses mostly read high. It followed the changes among bulk Ge–Ga–Se glasses, but among like tellurides it did worse than assuming none. Other temperatures are unchecked, and many such glasses soften or crystallise below 600 K.", "at_300_k_w_per_m_k": 0.179, "along_x_y_and_z_at_300_k_w_per_m_k": [0.266, 0.178, 0.0923], "by_temperature_w_per_m_k": {"100 K": 0.141, "150 K": 0.159, "200 K": 0.169, "250 K": 0.175, "300 K": 0.179, "400 K": 0.183, "500 K": 0.185, "600 K": 0.186}}, "dielectric_response": {"method": "Perturbation theory in r²SCAN+rVV10 by our DFT code, on one shifted k-point, with the ions' part from the harmonic modes at Γ. One soft mode can dominate that part in a cell.", "known_error": "These weren't checked against measurements, and defect levels in a quenched cell's gap can inflate them. In 99 chalcogenide cells the electronic constant was a median 6% above that of a method in VASP, and the static one 9%.", "electronic_dielectric_constant": 4.27, "static_dielectric_constant": 5.46, "mean_born_charges_e": {"Ge": 2.41, "S": -0.8}}, "run_times": ["r²SCAN+rVV10 relaxation, perturbation theory with a field and Allen–Feldman sums in our DFT code (100 atoms): 552 s on 16 vCPUs (AMD EPYC)."]}